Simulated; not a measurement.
{"formula": "Cu8Al2Si", "space_group": "C2/m", "property": "electric field gradients and quadrupole couplings", "method": {"name": "r²SCAN", "program": "dft", "known_error": "In our tests on 74 crystals, 83 quadrupole couplings of various elements lay typically 10% from the measured ones, and within 25% four times in five, though small ones can be far off."}, "notes": ["The gradients are for atoms at rest. Vzz is the tensor's principal value of largest size. A coupling is the size of eQVzz/h, for the isotope's tabulated quadrupole moment Q (Stone, IAEA, INDC(NDS)-0833, 2021). A site's number counts its element's sites in the structure's order."], "caution": "Some of these results are doubtful; see the notes after them.", "structure": {"cell": {"a": 12.863, "b": 3.713, "c": 5.785, "beta": 107.32}, "sites": [["Cu", "4i", 0.0907, 0, 0.442], ["Cu", "4i", 0.1763, 0, 0.9072], ["Cu", "4i", 0.3601, 0, 0.8189], ["Cu", "4i", 0.4605, 0, 0.27], ["Al", "4i", 0.281, 0, 0.354], ["Si", "2a", 0, 0, 0]], "relaxed_in": "r²SCAN", "starting_structure": "a calculated one from the Alexandria database"}, "values": {"sites": {"Cu1": {"Vzz_1e21_V_per_m2": 2.03, "asymmetry": 0.44, "Vzz_axis": "at 50° to its shortest bond (to Si)", "isotope": "63Cu", "quadrupole_coupling_size_MHz": 10.8, "highest_NQR_line_MHz": 5.56}, "Cu2": {"Vzz_1e21_V_per_m2": -0.9, "asymmetry": 0.88, "Vzz_axis": "along b", "isotope": "63Cu", "quadrupole_coupling_size_MHz": 4.78, "highest_NQR_line_MHz": 2.68}, "Cu3": {"Vzz_1e21_V_per_m2": -2.59, "asymmetry": 0.47, "Vzz_axis": "at 31° to its shortest bond (to Cu)", "isotope": "63Cu", "quadrupole_coupling_size_MHz": 13.8, "highest_NQR_line_MHz": 7.14}, "Cu4": {"Vzz_1e21_V_per_m2": 1.02, "asymmetry": 0.79, "Vzz_axis": "at 16° to its shortest bond (to Al)", "isotope": "63Cu", "quadrupole_coupling_size_MHz": 5.41, "highest_NQR_line_MHz": 2.98}, "Al": {"Vzz_1e21_V_per_m2": 0.28, "asymmetry": 0.56, "isotope": "27Al", "quadrupole_coupling_size_MHz": 1.0, "highest_NQR_line_MHz": 0.285}, "Si": {"Vzz_1e21_V_per_m2": -0.68, "asymmetry": 0.69}}}, "ground_state": {"method": "r²SCAN", "program": "dft", "energy_above_hull_meV_per_atom": 32, "magnetic_order": "none"}, "notes_on_the_results": {"notes": ["At Cu2, a coarser mesh of k-points changes the gradient by 7%.", "At Cu4, a coarser mesh of k-points changes the gradient by 11%.", "By Löwdin's projections, Cu1's d orbitals hold 9.74 electrons, and dxy + dx²−y² − (dxz + dyz)/2 − dz² is +0.01, with z along the axis of Vzz; Cu3's d orbitals hold 9.73 electrons, and dxy + dx²−y² − (dxz + dyz)/2 − dz² is −0.03, with z along the axis of Vzz; Cu4's d orbitals hold 9.75 electrons, and dxy + dx²−y² − (dxz + dyz)/2 − dz² is +0.02, with z along the axis of Vzz. These counts move charge from anions to cations, so they compare only between sites with like neighbours, and to about 0.03 electron. A positive imbalance makes Vzz more positive, but uneven p orbitals, which aren't counted, often outweigh it.", "At Al and Si, a coarser mesh of k-points may change the gradient by up to a quarter, or by 0.04 × 10²¹ V/m² where it is small.", "Where the asymmetry is near 1, Vzz's sign and axis say little."]}, "run_times": {"this_property": ["r²SCAN single point with electric field gradients, 2 runs (11 atoms): 20 s (784 k-points) and 34 s (1,617 k-points) on 16 vCPUs (AMD EPYC).", "r²SCAN single point (11 atoms, 784 k-points): 28 s on 16 vCPUs (AMD EPYC).", "Together these used 22 vCPU-minutes."]}}